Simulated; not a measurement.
{"material": "amorphous SiO₂/largely crystalline HfO₂ with an oxide layer of 75% Li and 25% Mo", "family": "dipole layers between amorphous silica and largely crystalline hafnia", "design": {"dopant": "Mo", "codopant": "Li", "share": 75}, "added_cations_1e14_per_cm2": {"Li": 5.44, "Mo": 1.81}, "method": "Learned potentials made this structure. NEP89 quenched the two films, and PET-MAD relaxed them, and then, with every mass set to 25 u, melted the middle of the stack at 5000 K, held it at 3200 K for 4.5 ps, cooled it to 1400 K in 9 ps and then to 100 K, and relaxed it. r²SCAN at 500 eV (PAW, Γ point, dipole correction) then relaxed it for up to 12 steps, towards 0.12 eV/Å. Atoms tagged 0 stayed where the potentials put them, and those tagged 2 moved as one body. The undoped stacks' and crystalline oxides' values were calculated beforehand in the DFT code, with the same PAW files. A threshold shift is the vacuum step of a blank, which is the same stack with a layer of HfO₂, less this stack's.", "check_against_measurements": "This method missed its check: for six elements, differences between mean shifts were 0.32 V off, where 0.25 was allowed and predicting no change gives 0.44. That supports a large change's direction, and not its size. The other quantities are unchecked. No measured shift was compared for Li. No measured shift was compared for Mo.", "limits": "There is no silicon channel, gate metal or fixed charge, and the layer was put at the interface by hand. The potentials have no explicit long-range electrostatics. PET-MAD's energies favour large dipoles more than r²SCAN's do, so it probably exaggerates differences between layers. The slab's free faces can set its gap. The melt's height is fixed by an assumed volume for each oxide, which the added thickness mostly repeats.", "note": "This is one small glass. Its step scatters from glass to glass by 0.6 to 1.2 V, depending on the layer, so only the mean of many is a prediction. A state's shares are as the DFT code divides it among the atoms, and another division would give other shares.", "zero_of_the_shifts": "The blank only adds HfO₂ to HfO₂, which should shift nothing, yet its vacuum step lies 0.26 ± 0.05 V from that of the stack with no layer, for an unknown cause. So the zero of these shifts is unsure by about that much, and those from the blank were mostly more negative than the measured ones.", "threshold_shift_of_all_cells_V": {"mean": -0.818, "standard_error": 0.082, "cells": 128, "mean_from_the_stack_with_no_layer": -0.553}, "r2SCAN": {"vacuum_step_hafnia_less_silica_eV": -0.982, "slab_gap_eV": 2.452, "highest_filled_state_shares": {"O": 0.93, "Si": 0.04, "Hf": 0.0, "Mo": 0.0, "Li": 0.03}, "lowest_empty_state_shares": {"O": 0.37, "Si": 0.0, "Hf": 0.03, "Mo": 0.59, "Li": 0.01}, "threshold_shift_V": -0.511, "largest_force_left_eV_per_angstrom": 0.113, "dopants": {"Li": {"effective_coordination_number": 3.05, "oxygen_bond_angstrom": 1.988, "share_of_its_oxygens_on_Si": 0.44, "share_of_its_oxygens_on_Hf": 0.61}, "Mo": {"effective_coordination_number": 4.1, "oxygen_bond_angstrom": 1.801, "share_of_its_oxygens_on_Si": 0.0, "share_of_its_oxygens_on_Hf": 0.88}}, "Si_O_Si_bridges": 44, "oxygens_on_one_Si": 8, "O_O_bonds": 0}, "HSE06_on_that_structure": {"vacuum_step_hafnia_less_silica_eV": -1.098, "slab_gap_eV": 3.587}, "structure_from_the_learned_potentials": {"cell_angstrom": [10.5, 10.5, 28.0], "elements": "O Si Si O O Si Si O O Si O O Si O O O O O Si O O O O O O O O O Si O O Si O O O Si Si O O O Si O O O Si O O Si O O Si Si Si O Si O O O O Si O O Si Si Si O Si Si O O O O Hf Hf O Hf Hf O O O Hf Hf O O O O O O O O O O Hf O O O Hf Hf Hf O O O O O O Hf O Hf O O O O O O O O O Hf Hf Hf O O O Hf O O O Hf O O Hf Hf Hf O O Hf O O Hf O O Hf O Hf Mo O O O Li Li Li Li O Li O O Mo O Li O O", "tags": "10001011111010010011000010101010111011110000100001011100011010100010011012111211221212221212222112122111222112121122222121111112121121222211112211111111111111111", "positions_angstrom": [[10.25, 0.008, 9.865], [2.773, 7.508, 5.984], [5.548, 6.995, 6.788], [3.584, 1.217, 7.729], [2.251, 1.682, 10.213], [3.217, 6.475, 8.494], [10.296, 4.959, 10.494], [1.727, 1.999, 12.588], [4.442, 0.288, 9.923], [5.739, 10.272, 10.717], [8.526, 2.27, 9.299], [2.497, 7.604, 7.583], [2.029, 2.942, 11.289], [8.548, 8.969, 5.826], [0.393, 4.509, 6.562], [10.342, 8.683, 11.906], [6.854, 7.806, 7.3], [10.115, 5.268, 8.925], [3.599, 1.484, 9.304], [4.141, 8.535, 13.894], [9.142, 8.653, 8.396], [6.147, 5.694, 6.026], [2.276, 0.732, 5.596], [8.913, 0.657, 7.363], [0.455, 6.23, 11.264], [10.33, 0.14, 5.219], [0.019, 1.914, 14.652], [8.212, 4.478, 7.27], [1.51, 2.37, 14.193], [4.796, 1.503, 5.446], [0.746, 3.675, 10.692], [2.027, 4.667, 6.516], [2.976, 6.428, 10.088], [8.238, 10.053, 13.01], [4.173, 2.937, 9.581], [0.05, 9.358, 8.816], [5.46, 3.851, 9.495], [6.037, 0.621, 12.061], [5.132, 8.822, 11.306], [2.41, 8.322, 11.821], [6.69, 4.342, 6.727], [7.545, 0.778, 5.102], [4.416, 7.71, 5.832], [2.776, 3.269, 6.106], [7.362, 0.921, 12.976], [5.593, 3.934, 7.869], [2.401, 5.958, 5.548], [9.656, 5.201, 7.378], [9.346, 6.672, 6.767], [8.247, 1.994, 12.052], [8.824, 0.057, 5.831], [3.828, 5.512, 11.154], [0.983, 7.801, 11.15], [0.946, 8.212, 9.587], [1.202, 10.078, 5.924], [2.55, 5.073, 8.004], [4.798, 6.534, 8.148], [8.855, 4.37, 11.003], [5.172, 5.194, 10.327], [6.364, 1.635, 5.86], [6.556, 3.156, 10.42], [6.475, 1.238, 7.442], [8.113, 2.946, 10.747], [3.366, 1.736, 6.213], [7.773, 1.135, 8.425], [0.888, 9.844, 7.514], [3.987, 8.17, 12.353], [8.456, 7.984, 7.092], [6.737, 3.186, 5.614], [4.164, 6.49, 12.392], [7.074, 0.057, 9.685], [1.851, 8.677, 5.33], [4.474, 3.593, 18.71], [4.616, 2.268, 22.472], [6.467, 10.043, 19.225], [8.092, 3.8, 18.602], [1.281, 9.024, 18.707], [2.864, 1.12, 22.896], [2.853, 2.357, 18.716], [5.946, 7.285, 19.218], [2.862, 10.185, 21.368], [6.368, 10.184, 21.367], [0.333, 7.076, 14.208], [4.615, 3.521, 20.89], [1.078, 4.622, 17.134], [6.367, 8.811, 22.837], [9.865, 8.81, 22.848], [8.126, 8.773, 20.885], [8.099, 6.708, 13.27], [2.863, 6.372, 22.897], [9.466, 2.264, 18.865], [4.615, 0.796, 21.081], [9.863, 4.93, 21.373], [8.115, 6.049, 21.077], [6.366, 1.119, 22.895], [1.502, 9.97, 16.934], [8.214, 0.569, 18.822], [4.615, 7.518, 22.468], [2.402, 6.156, 17.739], [1.107, 8.772, 20.885], [8.117, 3.523, 20.888], [2.598, 1.627, 15.142], [3.136, 7.803, 18.554], [0.924, 1.858, 17.268], [1.114, 0.8, 21.079], [2.862, 4.932, 21.375], [4.614, 6.046, 21.082], [0.88, 3.274, 18.692], [6.284, 4.645, 19.195], [6.366, 3.56, 22.843], [4.747, 2.522, 16.965], [8.117, 0.799, 21.076], [6.252, 5.855, 15.376], [8.339, 0.57, 16.796], [1.114, 3.521, 20.892], [2.861, 8.812, 22.836], [6.365, 6.371, 22.895], [8.117, 2.266, 22.47], [6.365, 4.933, 21.372], [0.814, 5.43, 15.189], [4.616, 8.771, 20.885], [9.262, 5.133, 15.342], [2.965, 10.184, 19.224], [6.634, 1.927, 16.395], [8.332, 7.904, 15.543], [6.84, 2.073, 18.579], [9.85, 4.753, 19.213], [8.116, 7.518, 22.468], [0.689, 7.265, 18.002], [9.861, 3.558, 22.846], [10.319, 0.617, 16.112], [2.956, 1.126, 17.068], [1.112, 7.52, 22.469], [2.771, 4.766, 19.24], [9.862, 6.367, 22.897], [9.865, 10.18, 21.37], [9.865, 1.115, 22.898], [1.112, 6.047, 21.081], [4.713, 9.115, 18.644], [1.597, 3.99, 14.165], [4.501, 10.306, 16.994], [9.464, 8.506, 13.692], [2.865, 3.561, 22.848], [1.114, 2.266, 22.474], [6.066, 6.412, 17.733], [6.898, 1.455, 14.436], [5.493, 7.895, 16.882], [7.675, 3.485, 16.642], [9.596, 6.428, 18.351], [1.015, 0.41, 11.123], [4.857, 9.2, 15.445], [4.188, 6.643, 14.617], [9.958, 10.0, 19.144], [1.563, 8.384, 15.15], [2.488, 6.482, 15.765], [4.513, 5.352, 17.519], [7.927, 6.284, 14.965], [3.097, 4.134, 11.623], [8.954, 9.963, 11.038], [0.041, 9.655, 14.823], [7.819, 5.999, 17.608]]}, "structure_after_r2SCAN": {"cell_angstrom": [10.5, 10.5, 28.0], "elements": "O Si Si O O Si Si O O Si O O Si O O O O O Si O O O O O O O O O Si O O Si O O O Si Si O O O Si O O O Si O O Si O O Si Si Si O Si O O O O Si O O Si Si Si O Si Si O O O O Hf Hf O Hf Hf O O O Hf Hf O O O O O O O O O O Hf O O O Hf Hf Hf O O O O O O Hf O Hf O O O O O O O O O Hf Hf Hf O O O Hf O O O Hf O O Hf Hf Hf O O Hf O O Hf O O Hf O Hf Mo O O O Li Li Li Li O Li O O Mo O Li O O", "tags": "10001011111010010011000010101010111011110000100001011100011010100010011012111211221212221212222112122111222112121122222121111112121121222211112211111111111111111", "positions_angstrom": [[10.241, 0.04, 9.823], [2.773, 7.508, 5.984], [5.548, 6.995, 6.788], [3.584, 1.217, 7.729], [2.257, 1.72, 10.173], [3.217, 6.475, 8.494], [10.324, 5.005, 10.491], [1.759, 2.088, 12.534], [4.434, 0.272, 9.886], [5.747, 10.287, 10.667], [8.526, 2.297, 9.267], [2.497, 7.604, 7.583], [2.076, 3.004, 11.23], [8.548, 8.969, 5.826], [0.393, 4.509, 6.562], [10.36, 8.789, 11.831], [6.854, 7.806, 7.3], [10.115, 5.268, 8.925], [3.611, 1.491, 9.295], [4.172, 8.712, 13.786], [9.142, 8.653, 8.396], [6.147, 5.694, 6.026], [2.276, 0.732, 5.596], [8.913, 0.657, 7.363], [0.452, 6.286, 11.267], [10.33, 0.14, 5.219], [0.11, 2.248, 14.599], [8.212, 4.478, 7.27], [1.606, 2.623, 14.092], [4.796, 1.503, 5.446], [0.801, 3.74, 10.634], [2.027, 4.667, 6.516], [2.98, 6.45, 10.084], [8.19, 10.112, 12.922], [4.233, 2.914, 9.608], [0.05, 9.358, 8.816], [5.48, 3.877, 9.496], [6.008, 0.693, 11.979], [5.181, 8.827, 11.232], [2.432, 8.375, 11.762], [6.69, 4.342, 6.727], [7.545, 0.778, 5.102], [4.416, 7.71, 5.832], [2.776, 3.269, 6.106], [7.338, 0.991, 12.886], [5.593, 3.934, 7.869], [2.401, 5.958, 5.548], [9.656, 5.201, 7.378], [9.346, 6.672, 6.767], [8.278, 2.023, 11.994], [8.824, 0.057, 5.831], [3.862, 5.566, 11.145], [0.99, 7.854, 11.134], [0.952, 8.215, 9.562], [1.202, 10.078, 5.924], [2.55, 5.073, 8.004], [4.798, 6.534, 8.148], [8.901, 4.397, 11.014], [5.191, 5.233, 10.305], [6.364, 1.635, 5.86], [6.596, 3.231, 10.422], [6.475, 1.238, 7.442], [8.149, 2.992, 10.711], [3.366, 1.736, 6.213], [7.773, 1.135, 8.425], [0.888, 9.844, 7.514], [4.009, 8.241, 12.281], [8.456, 7.984, 7.092], [6.737, 3.186, 5.614], [4.197, 6.567, 12.367], [7.093, 0.065, 9.659], [1.851, 8.677, 5.33], [4.613, 3.978, 18.493], [4.769, 2.694, 22.223], [6.597, 10.44, 18.993], [8.209, 4.182, 18.324], [1.434, 9.382, 18.476], [3.018, 1.546, 22.647], [2.991, 2.766, 18.57], [6.119, 7.691, 18.958], [3.016, 10.611, 21.12], [6.522, 10.61, 21.118], [0.495, 7.365, 14.096], [4.769, 3.947, 20.641], [1.274, 4.944, 16.934], [6.521, 9.237, 22.588], [10.019, 9.236, 22.599], [8.28, 9.199, 20.637], [8.261, 6.878, 13.245], [3.017, 6.798, 22.648], [9.578, 2.66, 18.592], [4.769, 1.222, 20.832], [10.016, 5.356, 21.124], [8.268, 6.475, 20.828], [6.52, 1.545, 22.646], [1.675, 10.28, 16.703], [8.346, 0.949, 18.609], [4.768, 7.944, 22.22], [2.535, 6.539, 17.543], [1.261, 9.198, 20.637], [8.271, 3.949, 20.64], [2.714, 1.93, 15.032], [3.261, 8.194, 18.358], [1.088, 2.147, 17.156], [1.268, 1.226, 20.831], [3.016, 5.358, 21.126], [4.768, 6.472, 20.834], [1.01, 3.638, 18.491], [6.42, 5.065, 18.949], [6.52, 3.986, 22.594], [4.816, 2.896, 16.776], [8.271, 1.225, 20.828], [6.367, 6.188, 15.283], [8.443, 0.902, 16.605], [1.268, 3.947, 20.644], [3.015, 9.238, 22.588], [6.519, 6.797, 22.647], [8.271, 2.692, 22.222], [6.519, 5.359, 21.123], [1.004, 5.694, 15.004], [4.77, 9.197, 20.637], [9.48, 5.383, 15.304], [3.132, 10.6, 18.939], [6.666, 2.19, 16.233], [8.529, 8.138, 15.483], [6.95, 2.458, 18.395], [9.982, 5.144, 18.96], [8.27, 7.944, 22.219], [0.816, 7.634, 17.779], [10.014, 3.984, 22.598], [10.451, 0.911, 16.007], [3.11, 1.473, 16.969], [1.265, 7.945, 22.221], [2.934, 5.179, 19.027], [10.016, 6.793, 22.649], [10.019, 10.606, 21.122], [10.019, 1.541, 22.649], [1.266, 6.473, 20.833], [4.888, 9.473, 18.392], [1.718, 4.235, 13.954], [4.757, 10.73, 16.772], [9.558, 8.738, 13.661], [3.019, 3.987, 22.599], [1.268, 2.692, 22.226], [6.18, 6.766, 17.489], [6.86, 1.58, 14.308], [5.55, 8.248, 16.647], [7.678, 3.788, 16.388], [9.705, 6.818, 18.107], [0.966, 0.5, 11.1], [4.97, 9.597, 15.197], [4.388, 6.893, 14.602], [10.121, 10.416, 18.872], [1.753, 8.707, 14.917], [2.655, 6.776, 15.577], [4.634, 5.725, 17.294], [8.1, 6.495, 14.944], [3.153, 4.177, 11.581], [8.92, 9.979, 10.972], [0.137, 9.998, 14.647], [7.953, 6.321, 17.372]]}, "run_times": ["melt and quench of 2 cells with the learned potential PET-MAD, 64 runs (161 atoms): 2,026 to 5,312 s each on 4 vCPUs (AMD EPYC, Intel Xeon).", "r²SCAN relaxation, 128 runs (161 atoms): 101 to 1,311 s each on 16 vCPUs (AMD EPYC, Intel Xeon).", "HSE06 single point, 4 runs (161 atoms): 416 to 1,036 s each on 16 vCPUs (AMD EPYC, Intel Xeon)."]}